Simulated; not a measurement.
{"formula": "Fe6Al5", "space_group": "C2/m", "property": "electric field gradients and quadrupole couplings", "method": {"name": "r²SCAN", "program": "dft", "known_error": "In our tests on 74 crystals, none a known magnet or with a U, 83 quadrupole couplings lay typically 10% from the measured ones, but small ones can be far off, and in four salts with nearly degenerate d orbitals Fe's Mössbauer splittings were mostly 1.6 to 3 times too large."}, "notes": ["The gradients are for atoms at rest. Vzz is the tensor's principal value of largest size. A coupling is the size of eQVzz/h, for the isotope's tabulated quadrupole moment Q (Stone, IAEA, INDC(NDS)-0833, 2021). A site's number counts its element's sites in the structure's order.", "The gradients are those of the magnetic state, whose order, uneven filling of the orbitals or slight distortion can give a site a gradient or an asymmetry that the structure's symmetry forbids. Where it makes a site's atoms differ, the largest is given. An NQR line leaves out the hyperfine field of that order, which would split it.", "The remaining notes are on the crystal's structure and ground state.", "r²SCAN puts the magnetic metals Cr, Fe and Co too low in energy beside many of their compounds, so one that has been made can seem unstable, most of all where that element is among its competing phases.", "r²SCAN can give a metal moments that are too large, or that the real one lacks, and can choose the wrong order."], "values": {"sites": {"Fe1": {"Vzz_1e21_V_per_m2": 4.67, "asymmetry": 0.4}, "Fe2": {"Vzz_1e21_V_per_m2": -5.53, "asymmetry": 0.05}, "Fe3": {"Vzz_1e21_V_per_m2": 2.43, "asymmetry": 0.26}, "Fe4": {"Vzz_1e21_V_per_m2": 3.44, "asymmetry": 0.32}, "Fe5": {"Vzz_1e21_V_per_m2": -5.21, "asymmetry": 0.68}, "Al1": {"Vzz_1e21_V_per_m2": -2.14, "asymmetry": 0.65, "Vzz_axis": "towards a neighbouring Fe", "isotope": "27Al", "quadrupole_coupling_size_MHz": 7.59, "highest_NQR_line_MHz": 2.13}, "Al2": {"Vzz_1e21_V_per_m2": 3.55, "asymmetry": 0.36, "Vzz_axis": "at 65° to its shortest bond (to Fe)", "isotope": "27Al", "quadrupole_coupling_size_MHz": 12.6, "highest_NQR_line_MHz": 3.68}, "Al3": {"Vzz_1e21_V_per_m2": 2.69, "asymmetry": 0.35, "Vzz_axis": "at 60° to its shortest bond (to Fe)", "isotope": "27Al", "quadrupole_coupling_size_MHz": 9.55, "highest_NQR_line_MHz": 2.8}, "Al4": {"Vzz_1e21_V_per_m2": 3.94, "asymmetry": 0.44, "Vzz_axis": "at 90° to its shortest bond (to Fe)", "isotope": "27Al", "quadrupole_coupling_size_MHz": 14.0, "highest_NQR_line_MHz": 4.05}}}, "structure": {"cell": {"a": 10.096, "b": 7.855, "c": 7.561, "beta": 106.97}, "sites": [["Fe", "4e", 0.25, 0.25, 0], ["Fe", "4g", 0, 0.199, 0], ["Fe", "4i", 0.11, 0, 0.8108], ["Fe", "4i", 0.3658, 0, 0.4963], ["Fe", "8j", 0.227, 0.2742, 0.3321], ["Al", "4i", 0.1172, 0, 0.4676], ["Al", "4i", 0.1998, 0, 0.1615], ["Al", "4i", 0.3735, 0, 0.9009], ["Al", "8j", 0.0379, 0.3051, 0.7053]], "relaxed_in": "r²SCAN", "starting_structure": "a guess, made by putting other elements into another crystal's structure, and relaxing or resizing it with learned potentials"}, "ground_state": {"method": "r²SCAN", "program": "dft", "energy_above_hull_meV_per_atom": 37, "magnetic_order": "ferromagnetic"}, "notes_on_the_results": {"notes": ["By Löwdin's projections, Al2's p orbital along the axis of Vzz holds 0.74 electrons, and the two across it 0.94 each on average; Al3's p orbital along the axis of Vzz holds 0.74 electrons, and the two across it 0.91 each on average; Al4's p orbital along the axis of Vzz holds 0.64 electrons, and the two across it 0.91 each on average. These counts move charge from anions to cations, so they compare only between sites with like neighbours, and to about 0.03 electron. In our tests such counts followed large changes of a gradient, but not always those of about 10%.", "At Fe1, Fe2, Fe3, Fe4 and Fe5, a coarser mesh of k-points may change the gradient by up to a quarter, or by 0.04 × 10²¹ V/m² where it is small."]}, "run_times": {"this_property": ["r²SCAN single point with electric field gradients, 2 runs (22 atoms, spin-polarised): 1.7 min (384 k-points) and 2.9 min (640 k-points) on 16 vCPUs (AMD EPYC).", "r²SCAN single point (22 atoms, 384 k-points, spin-polarised): 2.8 min on 16 vCPUs (AMD EPYC).", "Together these used 2.0 vCPU-hours."]}}